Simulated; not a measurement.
{"series": "Loss of NEt2 from In(NEt2)Z2 as a radical, in the gas", "what_changes": "the ligand Z, which stays", "about": "These values are gathered from the members' own records, and the series may have further members that aren't given here. A pair of members is compared in the methods that have both. The methods disagree on it if two put it in opposite orders, each by more than any stated margin, and it's otherwise too close to tell if one is within that margin. Signs are counted likewise. A percentage is null where the mean size is within the margin. Agreement between methods doesn't show that they're right.", "quantities": [{"quantity": "the reaction's enthalpy at 298 K, in kJ/mol", "methods_and_checks": ["Single points, in Gaussian bases, on PBE0-D3(BJ) structures, with shared vibrational and spin–orbit terms. CCSD(T) is in a triple-zeta basis, with MP2's correction to quadruple zeta. A member may never have been made. The check that follows covers only the members that are marked as within it. On 36 measured main-group bond enthalpies (nearly all to H, halogens or alkyls, and none of them to Ga or In), ωB97M-V is off by a mean of 10 kJ/mol (3.1%), and passes the marks that were set beforehand."], "members": [{"member": "InH2(NEt2) (Z = H)", "ωB97M-V": 261.3, "PBE0-D3(BJ)": 247.6, "r²SCAN-D4": 237.9, "ωB97M(2)": 271.3, "CCSD(T)": 271.6}, {"member": "InMe2(NEt2) (Z = Me)", "ωB97M-V": 259.5, "PBE0-D3(BJ)": 243.9, "r²SCAN-D4": 232.2, "ωB97M(2)": 268.5, "CCSD(T)": 269.4}, {"member": "InCl2(NEt2) (Z = Cl)", "ωB97M-V": 231.7, "PBE0-D3(BJ)": 214.9, "r²SCAN-D4": 203.6, "ωB97M(2)": 241.1, "CCSD(T)": 240.4}, {"member": "In(NEt2)3 (Z = NEt2, diethylamido)", "ωB97M-V": 236.2, "PBE0-D3(BJ)": 211.5, "r²SCAN-D4": 188.7, "ωB97M(2)": 240.2, "CCSD(T)": 238.9}], "agreement": {"margin": 4.0, "all methods": {"on_each_member's_sign": {"agree": 4, "disagree": 0}, "on_each_pair's_order": {"agree": 4, "disagree": 1, "too_close_to_tell": 1}}, "PBE0-D3(BJ) against ωB97M-V": {"on_each_member's_sign": {"agree": 4, "disagree": 0}, "on_each_pair's_order": {"agree": 4, "disagree": 0, "too_close_to_tell": 2}, "mean_difference": -17.7, "mean_absolute_difference_as_percent_of_the_mean_size": 7.2, "mean_absolute_difference_in_changes_between_members_as_percent_of_their_mean_size": 30.5}, "r²SCAN-D4 against ωB97M-V": {"on_each_member's_sign": {"agree": 4, "disagree": 0}, "on_each_pair's_order": {"agree": 4, "disagree": 1, "too_close_to_tell": 1}, "mean_difference": -31.6, "mean_absolute_difference_as_percent_of_the_mean_size": 12.8, "mean_absolute_difference_in_changes_between_members_as_percent_of_their_mean_size": 65.2}, "ωB97M(2) against ωB97M-V": {"on_each_member's_sign": {"agree": 4, "disagree": 0}, "on_each_pair's_order": {"agree": 4, "disagree": 0, "too_close_to_tell": 2}, "mean_difference": 8.1, "mean_absolute_difference_as_percent_of_the_mean_size": 3.3, "mean_absolute_difference_in_changes_between_members_as_percent_of_their_mean_size": 16.4}, "CCSD(T) against ωB97M-V": {"on_each_member's_sign": {"agree": 4, "disagree": 0}, "on_each_pair's_order": {"agree": 4, "disagree": 0, "too_close_to_tell": 2}, "mean_difference": 7.9, "mean_absolute_difference_as_percent_of_the_mean_size": 3.2, "mean_absolute_difference_in_changes_between_members_as_percent_of_their_mean_size": 21.4}}}, {"quantity": "the length of the bond that breaks, in Å", "methods_and_checks": ["Relaxed in PBE0-D3(BJ), in the DFT code. On 33 measured gas-phase bond lengths, PBE0-D3(BJ) is off by a mean of 0.009 Å (0.5%), and passes the marks that were set beforehand."], "members": [{"member": "InH2(NEt2) (Z = H)", "PBE0-D3(BJ)": 2.026}, {"member": "InMe2(NEt2) (Z = Me)", "PBE0-D3(BJ)": 2.036}, {"member": "InCl2(NEt2) (Z = Cl)", "PBE0-D3(BJ)": 1.996}, {"member": "In(NEt2)3 (Z = NEt2, diethylamido)", "PBE0-D3(BJ)": 2.055}]}]}